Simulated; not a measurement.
{"step": "TaCp2N* → TaCp2* + N*", "abbreviations": {"Cp": "cyclopentadienyl, C5H5"}, "face": "ε-TaN(10-11)", "about": "Part of a network of reactions for the thermal atomic layer deposition of TaN on itself. The slab was cut from the crystal at rev-vdW-DF2's lattice (a = 5.210, c = 2.913 Å), and is 9.2 Å thick, with its lowest 58% of atoms held and N outermost. In rev-vdW-DF2 it had the lowest surface energy of 12 endings with the film's own formula, of 4 low-index faces that aren't polar, each in its smallest cell. In rev-vdW-DF2's tests of this slab with Cl, CO and an adatom, a finer k-mesh than the energies' moved an energy of adsorption by up to 0.02 eV (0.7%), a wider cell (where the site was the same) by 0.006 eV (0.3%), and more held layers by 0.03 eV (1.1%), where the percentages are of those energies' mean size. Vibrations are taken on a rigid slab, so by the reduced mass the stretch of a bond to one of its N, other than H's, can be a quarter or more too low. The film is taken to be this form of the crystal, though it may grow in another, or be amorphous.", "method": "Plane-wave PAW DFT in our DFT code. rev-vdW-DF2 made the structures and vibrations, from starts that learned potentials proposed, and r²SCAN+rVV10, optB88-vdW and RPBE are single points on those structures. optB88-vdW is close kin to rev-vdW-DF2, so their agreement shows little, and RPBE has no dispersion, so it binds large fragments too weakly. A star marks what is adsorbed. Each fragment is alone in its cell on a clean face, where a film that grows is crowded and rough. Energies are electronic, with no zero-point energy unless they say so. The slab is Ta84N84, with its lowest 98 atoms held, in a cell of 1.96 nm² by 27.5 Å, with a dipole correction. Its k-mesh is 2×2 shifted for structures and 2×2 shifted for energies, which are extrapolated from a Gaussian smearing of 0.2 eV. Each energy had a search for lower electronic states. rev-vdW-DF2's also tested for a magnet, and the other methods have spin only where it found one. Wavenumbers are with the slab held still, so by the reduced mass the stretch of a bond to one of its atoms is too low, by up to about half where that atom is much the lighter. Reactants and products are each at their lowest found, and apart, from runs that aren't among those timed here. Atoms count as bonded within 1.22 times the sum of their covalent radii plus 0.1 Å, and hollows of different stacking aren't told apart.", "search": "The learned potential PET-MAD began 18 scans and 40 guesses with the bonds half made, and refined the lowest, which it also tried at 24 other places. Another learned potential climbed from 32 copies of the lowest tops. A second search began from a low pose of TaCp2N* that DFT had relaxed. DFT tried 6 of the lowest paths, and a lower one may exist. Moves between sites and conformers are taken to be faster than the step. One calculator jumped between all these structures, which is the likely cause of any warning on its trajectory's energy.", "known_errors": ["Against 15 barriers of small molecules on Ru, Rh, Ir and NiAl, derived from measurements (three are those of functionals that match molecular beams, one of them RPBE), the mean absolute error was 0.41 eV (46% of the mean size) in rev-vdW-DF2, 0.50 (55%) in r²SCAN+rVV10, 0.35 (39%) in optB88-vdW and 0.16 (18%) in RPBE. On average rev-vdW-DF2 put the 7 from the gas 0.56 eV (77%) too low, the 5 splittings on the surface 0.29 eV (31%) too low and the 3 recombinations 0.28 eV (22%) too high. In rev-vdW-DF2, 29 differences between them of over 0.2 eV (0.87 on average) were 58% off, and 86% had the right sign. So rev-vdW-DF2 missed our pass mark (0.2 eV and 25%, with differences under 50% off and 85% right in sign). RPBE met it. Trends between faces are barely tested. No measured case had a halogen, a precursor or a large ligand, or was on Mo or a silicide.", "In all 26 whole reactions that were checked against tabulated enthalpies (of metal halides, carbonyls and RuO₄), all four methods put the way from the gaseous precursor to the film too far uphill, by a mean 1.6 to 1.9 eV a molecule (47% to 57% of the mean size). Their spread doesn't show this error, and how it's shared among the steps is unknown.", "A random 162 steps were searched again on PET-MAD alone, about three times as hard and from another seed. In rev-vdW-DF2 its top was over 0.1 eV lower (about 14% of a typical barrier) in 24, and that much higher in 11. Only 10 of the lower ones were converged saddles that lead to the products, and those were at most 0.5 eV lower.", "As a test of the program alone, VASP made r²SCAN+rVV10 single points on the same structures for 1099 steps of smaller fragments without spin. Its barriers differed from our DFT code's by a mean 0.004 eV (0.6% of their mean size), and by at most 0.03."], "outcome": "The top is a saddle that was converged on DFT's forces, with a negative curvature along its mode. DFT relaxations from its two sides gave the structures before and after it. Those could stop at 0.05 eV/Å, so either may be a shelf and no true minimum.", "top_above_the_reactants_eV": {"rev-vdW-DF2": 1.48, "r²SCAN+rVV10": 1.55, "optB88-vdW": 1.58, "RPBE": 1.85, "range": "0.37 eV, 23% of their mean size (0.10 eV without RPBE)"}, "reaction_energy_eV": {"rev-vdW-DF2": 0.05, "r²SCAN+rVV10": 0.12, "optB88-vdW": 0.16, "RPBE": 0.19, "range": "0.14 eV, 108% of their mean size (0.11 eV without RPBE)", "signs": "agree"}, "rates": {"about": "By transition-state theory, at kT/h over the highest in free energy of the top and the two sides, with no tunnelling, diffusion or count of equivalent paths. Where two fragments meet, a constant is per site, and is to be multiplied by both coverages. The adsorbate's atoms vibrate harmonically on a rigid slab, with imaginary modes and those under 50 cm⁻¹ raised to that, which understates the entropy of what is loosely bound.", "°C": [200, 300, 400], "forward": {"rev-vdW-DF2_zero_point_change_to_the_top_eV": 0.01, "rev-vdW-DF2_prefactor_over_the_top_at_300_°C_per_s": "9.3e+11", "log10_rate_constant_per_s": {"rev-vdW-DF2": [-3.9, -1.1, 0.8], "r²SCAN+rVV10": [-4.6, -1.8, 0.3], "optB88-vdW": [-5.0, -2.0, 0.1], "RPBE": [-7.9, -4.4, -2.0], "range": [4.0, 3.3, 2.8], "range_without_RPBE": [1.1, 0.9, 0.7]}}, "backward": {"rev-vdW-DF2_zero_point_change_to_the_top_eV": -0.07, "rev-vdW-DF2_prefactor_over_the_top_at_300_°C_per_s": "3.7e+12", "log10_rate_constant_per_s": {"rev-vdW-DF2": [-1.9, 0.6, 2.4], "r²SCAN+rVV10": [-1.9, 0.6, 2.4], "optB88-vdW": [-1.8, 0.8, 2.6], "RPBE": [-4.4, -1.4, 0.7], "range": [2.6, 2.2, 1.9], "range_without_RPBE": [0.1, 0.2, 0.2]}}}, "in_rev-vdW-DF2": {"apart": {"TaCp2N*": "Ta to 1 N and 2 Ta; C to 1 Ta (×4); H to 1 Ta; C to 2 Ta; N to 2 Ta", "TaCp2*": "Ta to 2 N and 4 Ta; C to 1 Ta (×2); C to 1 N and 2 Ta; C to 2 Ta (×2)", "N*": "N to 3 Ta"}, "along_the_path": {"before": {"eV_against_the_top_on_the_structures_mesh": -0.01, "parting_Ta1–N22_Å": 2.06, "bonded": "Ta to 2 N and 4 Ta; C to 1 Ta (×2); C to 3 Ta; H to 1 Ta; C to 2 Ta; N to 1 Ta"}, "top": {"eV_against_the_top_on_the_structures_mesh": 0.0, "parting_Ta1–N22_Å": 2.25, "bonded": "Ta to 2 N and 4 Ta; C to 1 Ta (×2); C to 3 Ta; H to 1 Ta; C to 2 Ta; N to 2 Ta"}, "after": {"eV_against_the_top_on_the_structures_mesh": -1.15, "parting_Ta1–N22_Å": 4.24, "bonded": "Ta to 2 N and 4 Ta; C to 1 Ta (×2); C to 3 Ta; H to 1 Ta; C to 2 Ta; N to 3 Ta"}}, "at_the_top": {"bonds_to_the_slab_Å": {"Ta1–N(s)": [2.22, 2.24], "Ta1–Ta(s)": [2.95, 3.04, 3.12, 3.5], "C14–Ta(s)": [2.24], "C16–Ta(s)": [2.5, 2.51, 2.69], "H17–Ta(s)": [2.17], "C18–Ta(s)": [2.41, 2.42], "C20–Ta(s)": [2.28], "N22–Ta(s)": [1.93, 2.42]}, "own_bonds_Å": {"Ta1–C2": 2.41, "Ta1–C4": 2.48, "C2–C4": 1.42, "Ta1–C6": 2.52, "C4–C6": 1.43, "Ta1–C8": 2.49, "C6–C8": 1.41, "Ta1–C10": 2.4, "C2–C10": 1.42, "C8–C10": 1.43, "Ta1–C12": 2.22, "C12–C14": 1.49, "C14–C16": 1.47, "C16–C18": 1.52, "Ta1–C20": 2.51, "C12–C20": 1.49, "C18–C20": 1.53, "Ta1–N22": 2.25}, "bader_charge_e": -1.48, "bader_charges_e": {"Ta1": 1.92, "C2": -0.12, "C4": -0.18, "C6": -0.11, "C8": -0.1, "C10": -0.17, "C12": -0.23, "C14": -0.25, "C16": -0.39, "C18": -0.42, "C20": -0.41, "N22": -1.32}, "work_function_eV": {"clean": 4.27, "with_it": 3.84}, "d_band_centre_of_the_bonded_atoms_when_clean_eV": 0.94, "largest_move_of_a_slab_atom_Å": 0.24, "wavenumbers_cm-1": "49 80 99 104 125 159 189 230 248 270 278 285 302 329 371 384 416 551 557 575 589 648 679 701 771 777 786 806 819 823 850 857 881 897 899 905 916 965 976 1001 1016 1033 1041 1057 1064 1121 1136 1173 1216 1219 1251 1295 1345 1360 1409 1420 2580 2858 2968 2999 3016 3039 3135 3138 3166 3172", "structure_Å": "Ta1 0.00 0.00 1.22; C2 -1.79 0.82 2.61; H3 -2.18 1.81 2.39; C4 -2.30 -0.40 2.07; H5 -3.31 -0.55 1.67; C6 -1.51 -1.47 2.60; H7 -1.63 -2.52 2.36; C8 -0.54 -0.92 3.46; H9 0.19 -1.49 4.02; C10 -0.69 0.50 3.46; H11 -0.09 1.22 4.01; C12 1.93 -0.57 2.16; H13 1.94 -0.70 3.25; C14 2.81 -1.53 1.42; H15 2.97 -2.53 1.83; C16 3.97 -0.81 0.88; H17 4.95 -1.14 1.33; C18 3.69 0.69 0.98; H19 4.47 1.30 1.45; C20 2.34 0.78 1.67; H21 2.23 1.63 2.37; N22 -0.10 2.20 0.74; Ta(s) -0.97 -1.18 -1.31; Ta(s) 2.31 -1.75 -0.75; Ta(s) -1.28 2.03 -0.78; N(s) 0.16 0.52 -0.94; Ta(s) 1.97 1.65 -0.40; N(s) 0.35 -1.94 0.16; Ta(s) 4.75 0.71 -1.20; Ta(s) 5.64 -1.99 -0.54"}}, "notes": ["Whatever has over nine atoms other than H is in a wider cell than the rest. Each energy is taken against its own cell's clean slab."], "doubts": ["Some of these results are doubtful; see the notes after them."], "notes_on_the_results": {"doubts": ["TaCp2N* has a ring that lies on the slab, and holds its Ta by only one carbon, so it's well on the way to splitting.", "On a rigid slab the saddle has no imaginary mode, so its lowest one is left out of the rates."]}, "run_times": ["a search for a fragment's poses with the learned potential PET-MAD (190 atoms): 2,059 s on 16 vCPUs (Intel Xeon).", "a search for a step's saddles with the learned potential PET-MAD, 2 runs (190 atoms): 2,136 to 3,484 s each on 16 vCPUs (AMD EPYC, Intel Xeon).", "rev-vdW-DF2 search for a saddle and its ends in our DFT code, with the learned potential PET-MAD choosing the steps, 2 runs (190 atoms): 15,344 to 38,304 s each on 16 vCPUs (Intel Xeon).", "rev-vdW-DF2 relaxation of a slab in our DFT code (168 atoms): 202 s on 16 vCPUs (Intel Xeon).", "a run of our DFT code that needed more memory, 2 runs (168 to 190 atoms): 312 to 693 s each on 16 vCPUs (AMD EPYC, Intel Xeon).", "rev-vdW-DF2 single point on a slab in our DFT code, with a search for lower electronic states, 2 runs (168 to 190 atoms): 696 to 890 s each on 32 vCPUs (AMD EPYC, Intel Xeon).", "r²SCAN+rVV10 single point on a slab in our DFT code, with a search for lower electronic states, 2 runs (168 to 190 atoms): 538 to 1,000 s each on 16 vCPUs (AMD EPYC, Intel Xeon).", "optB88-vdW single point on a slab in our DFT code, with a search for lower electronic states, 2 runs (168 to 190 atoms): 496 to 564 s each on 16 vCPUs (Intel Xeon).", "RPBE single point on a slab in our DFT code, with a search for lower electronic states, 2 runs (168 to 190 atoms): 233 to 431 s each on 16 vCPUs (Intel Xeon).", "rev-vdW-DF2 single point on a slab in our DFT code, with a search for lower electronic states (168 atoms): 192 s on 16 vCPUs (AMD EPYC).", "searches for saddles and their ends with a learned potential, and not DFT (190 atoms): 37 s on one shared H100.", "rev-vdW-DF2 force constants of an adsorbate by finite differences in our DFT code, 4 runs (190 atoms): 2,968 to 3,938 s each on 16 vCPUs (AMD EPYC)."]}